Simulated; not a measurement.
{"film": "amorphous Ga–Zn oxide (Ga:Zn = 1:5)", "defect": "an oxygen vacancy", "series": "Oxygen vacancies in amorphous Ga–Zn oxide (Ga:Zn = 1:5), from site to site", "method": "Plane-wave PAW DFT in our DFT code, at the one k-point (¼, ¼, ¼) and at the film's own fixed lattice. r²SCAN found the structures, with the middle of a smooth cutoff at 330 eV in the searches and then at 540 eV. HSE06, DD-PBE0 and HISS are single points at those structures, at 510 eV. DD-PBE0 has 1/ε∞ = 0.288 of exact exchange, by the film's calculated ε∞, and HISS is a double range-separated hybrid. An even number of electrons was relaxed without spin, and then tested for a lower magnetic state in r²SCAN, but in the hybrids only at saddles with a narrow gap. \"HSE06, relaxed\" is no single point, but has each structure converged again in HSE06. At each charge DFT relaxed starting structures about the site, and for a full shell that stayed there a learned potential proposed more. The lowest form at the site was taken, which needn't be the lowest in the cell. Where hops were searched, it then settled, step by step, into any lower minimum that it reaches with its electrons kept, either over less than 0.2 eV or, if that minimum is no hop away, by a way no higher than its lowest hop. Values are for the settled form unless they say otherwise. A vacancy lies at that O site of the perfect film which is left over when all O are matched to those by the least movement, so it can move while trapped electrons stay on some of the same metals. An ionised one often settles at another site, and its main level then includes that move. Annealing, which wasn't done, would let an ionised one find lower sites and the glass close up further about it, and so raise its levels. A formation energy has the Fermi level at the conduction edge, counts O from ½O₂ and H from ½H₂ at rest, and has Kumagai and Oba's correction for a charge's images. A level (q/q′) is the Fermi level at which those charges tie. Levels are counted from the same method's conduction edge in the perfect cell, with its atoms at rest, so a negative one is in the gap and a positive one in the band. That edge is at Γ, from a 2×2×2 mesh. Electrons that spread over more than a quarter of the atoms are the band's, and give no value. Atoms' shares and charges, lengths and harmonic wavenumbers are r²SCAN's. A free energy adds the ideal gas and three modes for each atom that comes or goes, and no other change in the film's vibrations or edges. To see whether the glass itself had relaxed, each full shell's form was undone, with any missing O put back in the best of up to 25 holes. A form one hop away wasn't, and may include such a gain. It's the end of one of the lowest few hops, and others may end lower. In, Ga and Zn count as bonded to O within 2.65, 2.35 and 2.5 Å, and to H within 2.45, 2.2 and 2.25. A bond to O is broken or made if it passes that by 0.15 Å on both sides. Coordinates are in Å from the O, the vacant site, the H or the middle of two H.", "film's_making": "The film is modelled by 7 cubic, periodic and stoichiometric cells of 150 atoms, with no surface and no hydrogen of their own. A learned potential cooled each from a melt, at 30 K/ps from 1,900 to 700 K, at no pressure. Most compositions were cooled more slowly, but those like this one then tend to crystallise. 1 more of this film's cells was dropped for beginning to crystallise. r²SCAN relaxed the cells to zero pressure, though a cube keeps a shear stress of about 1 GPa, and aged them: it put a vacancy (neutral, and +2) or a proton at each O, or a hydride beside each metal atom, relaxed, undid that and relaxed again, and kept any form that was over 0.04 eV lower with no O–O or metal–metal bond. A wider search can still find lower ones. A sputtered or ALD film isn't made so, and its structure may differ.", "known_errors": "At 34 sites r²SCAN's search was repeated with twice the effort and another seed. Of their 60 forms, 49 kept their energy within 0.05 eV. Seven came out lower, by up to 0.4 eV (about 30% of r²SCAN's gap), and four higher, by up to 0.75. Forms in five compositions were relaxed again in cells eight times as large, in r²SCAN at the lower cutoff and with no new search. Some bare vacancies then gave their electrons to the band, and fell by 0.4 to 1.5 eV (30% of r²SCAN's gap or more), so the small cell can hold forms that a film wouldn't. They were all three neutral ones whose filled level lay within 0.3 eV of the conduction edge, three of 13 from there to 0.7, and seven of nine at +1 within 0.6, but none of 13 deeper forms. With electrons kept at the defect, 39 levels moved by 0.05 eV (root mean square; 4% of that gap), and 81 formation energies by 0.06, but 20 others, in which more than five atoms move over 0.5 Å, by 0.18 (15%). At the same structures, 16 r²SCAN levels differed in VASP by 0.04 eV, and 40 formation energies by 0.07 (root mean squares; 3 and 5% of the gap). From each method's conduction edge, 29 levels lay on average 0.57 eV higher in r²SCAN than in the RPA with G₀W₀'s edge, and 0.40 higher in HSE06 (19 and 14% of G₀W₀'s gap). DD-PBE0's and HISS's differed from the RPA's by 2 and 5% of it (root mean squares), though their gaps are 17% wider. Where the ionised vacancy barely stays at its site, how far it settles depends on the search. ", "lab_check": "We found no measured thermodynamic level or formation energy of this defect in an amorphous film, so those and their trends with composition are unchecked. In crystalline ZnO, each method makes the vacancy deep, with no stable +1 charge, as is observed. Its filled level's depth there was 32% (1.0 eV) less than its absorption peak's energy in HSE06, which misses our bar of 0.8 eV, and 9 to 11% less in DD-PBE0 and HISS. With no bar set, 53 neutral vacancies' filled levels in amorphous InGaZnO₄ were compared with the mean optical depths of states in two sorts of transistor, which were put down to vacancies only by comparison with DFT. On average HSE06's were 17 and 31% too shallow, DD-PBE0's 36 and 13% too deep, and HISS's within 15%. HSE06's gap of amorphous InGaZnO₄ is 21% under measured ones, and DD-PBE0's and HISS's are 8 to 9% over.", "cell": {"atoms": "Ga12 Zn60 O78", "side_Å": 12.29, "film's_density_g/cm³": 5.27}, "site": "cell 7, site 113 (Zn5), an O that was chosen at random, apart from its cell's others, but its defect then led to a lower form of the cell, in which it needn't be a typical one", "that_O_in_the_perfect_film": {"its_metals_(and_how_many_O_each_has)": "Zn at 2.00 Å (4 O), Zn at 2.04 Å (4 O), Zn at 2.15 Å (5 O), Zn at 2.18 Å (4 O), Zn at 2.37 Å (4 O)", "Bader_charge_e": -1.28, "electron's_potential_energy_over_the_mean_at_O_eV": 0.12, "atoms_within_3.5_Å_xyz": "O 0.00 0.00 0.00; Zn -1.82 0.70 -0.43; Zn 0.78 1.11 -1.52; Zn 0.70 -1.81 0.93; Zn -0.33 -1.28 -1.74; Zn -0.38 0.74 2.22; O -0.77 2.29 -1.23; O -0.37 -2.76 -0.49; O -1.91 -0.19 -2.19; O -0.30 -1.16 2.69; Zn 0.20 3.16 0.22; O 0.61 2.41 2.01; O 2.60 -1.36 1.28; O 2.65 1.44 -1.18; Zn 3.26 0.06 0.09"}, "cell's_gap_eV": {"r²SCAN": 1.18, "HSE06": 2.38, "DD-PBE0": 3.45, "HISS": 3.25, "HSE06, relaxed": 2.39}, "calculated_static_permittivity_in_the_correction": 11.1, "charges": [{"charge": "+2", "starting_structures": "26, of which 3 went to another place or bonding", "film's_change": {"furthest_move": "O by 1.29 Å", "move_over_0.5_Å": "6 O and 3 Zn", "bonds_broken": "4 Zn–O", "bonds_made": "1 Ga–O and 4 Zn–O"}, "atoms_within_3.5_Å_xyz": "Zn 0.96 1.00 -1.80; Zn -2.10 0.76 -0.64; Zn 0.73 -2.05 0.89; O -0.53 2.06 -1.19; O -0.35 -1.07 2.35; Zn -0.79 0.92 2.35; O -0.45 -2.53 -0.66; Zn -0.50 -1.38 -2.28; O 1.42 -0.92 -2.25; O -2.42 1.43 0.98; O -2.06 -0.15 -2.22; Zn 0.28 3.08 0.29; O 2.55 -1.43 1.17; Zn 3.19 0.06 0.10; O 0.50 2.37 2.12; O 2.73 1.49 -1.16", "formation_energy_eV": {"r²SCAN": 3.43, "HSE06": 3.8, "DD-PBE0": 4.72, "HISS": 4.66, "HSE06, relaxed": 3.84}, "of_which_the_images'_correction_in_r²SCAN_eV": 0.47, "a_lower_form_one_hop_away": {"hop": "the vacancy moves", "barrier_in_r²SCAN_eV": 0.65, "formation_energy_eV": {"r²SCAN": 2.69, "HSE06": 2.98, "DD-PBE0": 3.93, "HISS": 3.96, "HSE06, relaxed": 2.99}}}, {"charge": "+1", "starting_structures": "5, of which 3 gave electrons to the conduction band", "trapped_electrons": {"of_the_highest_filled_level": "Zn with 3 O has 18% (and gains 0.26 e), Zn with 3 O has 15% (and gains 0.22 e), Zn with 3 O has 5% (and gains 0.08 e)", "closest_of_those_metals": "Zn–Zn at 2.53 Å, against 2.65 in the perfect film"}, "film's_change": {"furthest_move": "Zn by 0.39 Å"}, "trapped_electrons'_Kohn–Sham_level_eV": {"r²SCAN": -0.47, "HSE06": -1.07, "DD-PBE0": -2.0, "HISS": -1.56, "HSE06, relaxed": -1.09}, "formation_energy_eV": {"r²SCAN": 3.86, "HSE06": 4.0, "DD-PBE0": 4.51, "HISS": 4.65, "HSE06, relaxed": 4.01}, "of_which_the_images'_correction_in_r²SCAN_eV": 0.16}, {"charge": "0", "starting_structures": "45, of which 6 gave electrons to the conduction band", "trapped_electrons": {"of_the_highest_filled_level": "Zn with 3 O has 14% (and gains 0.43 e), Zn with 3 O has 13% (and gains 0.35 e), Zn with 3 O has 11% (and gains 0.27 e)", "closest_of_those_metals": "Zn–Zn at 2.38 Å, against 2.65 in the perfect film"}, "film's_change": {"furthest_move": "O by 0.60 Å", "move_over_0.5_Å": "1 O", "bonds_broken": "1 Zn–O", "bonds_made": "1 Ga–O"}, "atoms_within_3.5_Å_xyz": "Zn -1.74 0.66 -0.57; Zn -0.16 -1.15 -1.57; Zn 0.75 1.05 -1.62; Zn 0.74 -2.04 1.01; Zn -0.47 0.78 2.44; O -0.77 2.29 -1.27; O -0.30 -1.13 2.51; O -0.36 -2.72 -0.47; O -1.99 -0.25 -2.30; Zn 0.19 3.12 0.20; O 0.58 2.36 2.01; O 2.54 -1.36 1.29; Zn 3.16 0.06 0.08; O 2.60 1.47 -1.19", "trapped_electrons'_Kohn–Sham_level_eV": {"r²SCAN": -0.5, "HSE06": -1.12, "DD-PBE0": -2.03, "HISS": -1.56, "HSE06, relaxed": -1.12}, "formation_energy_eV": {"r²SCAN": 3.67, "HSE06": 3.52, "DD-PBE0": 3.6, "HISS": 3.9, "HSE06, relaxed": 3.51}}], "level_(+2/0)_from_the_conduction_edge_eV": {"r²SCAN": 0.12, "HSE06": -0.14, "DD-PBE0": -0.56, "HISS": -0.38, "HSE06, relaxed": -0.16}, "that_level_with_the_lower_forms_one_hop_away_eV": {"r²SCAN": 0.49, "HSE06": 0.27, "DD-PBE0": -0.17, "HISS": -0.03, "HSE06, relaxed": 0.26}, "stable_charge_at_the_conduction_edge,_before_any_hop": {"r²SCAN": "+2", "HSE06": "0", "DD-PBE0": "0", "HISS": "0", "HSE06, relaxed": "0"}, "those_methods_agree_on_it": false, "levels_with_every_charge_at_the_chosen_site_eV": {"(+2/+1)": {"r²SCAN": 0.42, "HSE06": 0.2, "DD-PBE0": -0.21, "HISS": -0.02, "HSE06, relaxed": 0.17}, "(+1/0)": {"r²SCAN": -0.19, "HSE06": -0.48, "DD-PBE0": -0.91, "HISS": -0.75, "HSE06, relaxed": -0.5}}, "correlation_energy_U_there,_the_second_electron's_level_less_the_first's_eV": {"r²SCAN": -0.62, "HSE06": -0.68, "DD-PBE0": -0.7, "HISS": -0.73, "HSE06, relaxed": -0.67}, "repeats": [{"method": "Exact exchange with RPA correlation in our DFT code, on r²SCAN's orbitals, with a screening cutoff of 200 eV and at the same k-point and structures. The program warns of so coarse a mesh, but in one InGaZnO₄ cell a 2×2×2 one moved a level and two barriers by under 0.01 eV (about 1% of a barrier). The gap and the edge are G₀W₀'s, on r²SCAN, with a 2×2×2 mesh and a screening cutoff of 100 eV, and the images' correction is r²SCAN's.", "cell's_gap_eV": 2.9, "level_(+2/0)_from_the_conduction_edge_eV": -0.42}], "notes": ["Adding this defect and undoing it lowered the cell by 0.94 eV in r²SCAN, so the search began again from the lower cell, in which the chosen O may have moved, and all values are counted from that.", "At charge +2, the film doesn't go back once the defect is undone, but in r²SCAN stays 0.17 eV over where it began.", "At charge +1, in r²SCAN, the highest filled level lies over the conduction edge or within 0.6 eV of it, so in a larger cell the band may take its electrons.", "In HSE06 and relaxed HSE06, the other charge is the stable one after that hop."], "note_on_the_runs": "A run of rough relaxations has up to four, with the time of all and the steps of the longest.", "run_times": ["rough r²SCAN relaxations of a search, in our DFT code, 91 runs (149 to 150 atoms): 49 to 1,872 s each on 4 vCPUs (AMD EPYC, Intel Xeon).", "relaxations with a learned potential, and not DFT, 6 runs (149 atoms): 3 to 6 s each on one shared H100.", "r²SCAN relaxation and single point, in our DFT code, 6 runs (149 to 150 atoms): 125 to 373 s each on 8 vCPUs (AMD EPYC, Intel Xeon).", "single points in HSE06, DD-PBE0, HISS, with the search for lower states, in our DFT code, 3 runs (149 to 150 atoms): 35 to 44 s each on one H100.", "HSE06 relaxation and single point, in our DFT code, 4 runs (149 to 150 atoms): 21 to 50 s each on one H100.", "single points in HSE06, DD-PBE0, HISS, with the search for lower states, in our DFT code (149 atoms): 3,456 s on 16 vCPUs (AMD EPYC).", "the molecule O₂ in each method, in our DFT code (2 atoms): 270 s on 8 vCPUs (AMD EPYC).", "r²SCAN force constants by finite differences, in our DFT code (150 atoms): 188 s on 8 vCPUs (AMD EPYC).", "single point with r²SCAN, then GW, in our DFT code (150 atoms): 32 s on one H100.", "single point with r²SCAN, then the RPA, in our DFT code, 2 runs (149 atoms): 69 s each on one H100.", "rough r²SCAN relaxations of a search, in our DFT code (150 atoms): 8 s on one H200.", "single points in r²SCAN, HSE06, DD-PBE0, HISS, with the search for lower states, in our DFT code (150 atoms): 102 s on one H100.", "single points in HSE06, with the search for lower states, in our DFT code (150 atoms): 35 s on one H100.", "r²SCAN relaxation and single point, in our DFT code (150 atoms): 10 s on one H200."]}